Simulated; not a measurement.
{"formula": "Sr2PdAuAs2", "space_group": "P-6m2", "property": "orbital make-up of the electronic states", "method": {"name": "r²SCAN, with Löwdin's projections of the states", "program": "our DFT code", "known_error": "In our tests on 61 crystals, our DFT code and VASP agreed within 0.05 eV on a centre and 1 point on a share nine times in ten, but another choice of orbitals often changes a share by 10 to 60% of itself, and typically moves a centre by 0.1 eV, or by 0.3 for an early metal's d and 0.7 for a metal's p."}, "notes": ["Our DFT code projects the states on free atoms' orbitals, made orthogonal by Löwdin's method, and our own script averages over energy, so counts and shares are approximate.", "A shell's centre is the mean energy of the middle 80% of its filled states, over all its element's atoms, and its marks are the means around their 10% and 90% points. Its count includes its share of the bonds, so a formally empty shell has one too.", "Energies are from the Fermi level, and states are counted down to −12 eV, or −17 for As 4s and As 4p. A shell may have gaps between its marks, so its centre is a mean and needn't be a level. Weight in a distant band can pull a mark far out, and the centre too.", "Densities of states are of both spins, and are converged to about 5%, except beside narrow peaks and in dips. Those at the Fermi level are averaged over about 0.1 eV, so beside a steep edge they take in its tail.", "The rest of the states lies in shells that aren't named, such as most elements' outer s, or in no orbital, as between the atoms. Most metals' empty p shells aren't projected on, so their neighbours' counts and shares take in part of that weight.", "The empty d shell of Sr is projected on for the shares, and not for the counts.", "The d shell of Sr is wide enough to take in part of the neighbours' states, so its weight at the Fermi level can be too high.", "These states are calculated without spin–orbit coupling, which would split Au 5d."], "values": {"filled_shells": {"Pd 4d": {"electrons_per_atom": 9.5, "centre_eV": -2.64, "lower_mark_eV": -4.0, "upper_mark_eV": -1.1}, "Au 5d": {"electrons_per_atom": 9.7, "centre_eV": -4.86, "lower_mark_eV": -6.0, "upper_mark_eV": -3.3}, "As 4s": {"electrons_per_atom": 1.7, "centre_eV": -10.84, "lower_mark_eV": -11.6, "upper_mark_eV": -6.1}, "As 4p": {"electrons_per_atom": 4.3, "centre_eV": -2.52, "lower_mark_eV": -5.5, "upper_mark_eV": -0.5}}, "states_at_the_fermi_level_per_eV_per_atom": 0.19, "mean_states_per_eV_per_atom_in_ranges_from_the_fermi_level": {"−1.5 to 0 eV": 0.64, "−0.3 to 0 eV": 0.36, "0 to 0.3 eV": 0.18, "0 to 1.5 eV": 0.17}, "shares_at_the_fermi_level_percent": {"As 4p": 45, "Pd 4d": 21, "Sr 4d": 16, "Au 5d": 6, "As 4s": 3, "the rest": 9}, "states_at_the_fermi_level_per_eV_per_atom_of_its_element": {"Sr 4d": 0.094, "Pd 4d": 0.24, "Au 5d": 0.066, "As 4s": 0.017, "As 4p": 0.26}}, "structure": {"cell": {"a": 4.375, "c": 8.783}, "sites": [["Sr", "2g", 0, 0, 0.2415], ["Pd", "1c", "1/3", "2/3", 0], ["Au", "1f", "2/3", "1/3", 0.5], ["As", "1d", "1/3", "2/3", 0.5], ["As", "1e", "2/3", "1/3", 0]], "relaxed_in": "r²SCAN", "starting_structure": "a calculated one from the Open Quantum Materials Database"}, "ground_state": {"method": "r²SCAN", "program": "our DFT code", "energy_above_hull_meV_per_atom": 0, "magnetic_order": "none"}, "notes_on_the_results": {"notes": ["Within 1.5 eV of the Fermi level the density of states, per eV and atom and averaged over about 0.1 eV, is highest (0.86) at −0.40 eV. It stays above half of that from −2.73 to −0.18 eV, which reaches beyond those 1.5 eV. Within 1.5 eV of the Fermi level it is lowest (0.069) at +1.10 eV."]}, "run_times": {"this_property": ["Our DFT code, r²SCAN single point with density of states, 2 runs (6 atoms, 324 k-points, 2,312-point k-mesh for the density of states): 54 to 55 s each on 4 vCPUs (AMD EPYC).", "Of these, the runs added for the analysis of the shells (methods run: r²SCAN) used 3.6 vCPU-minutes.", "Of these, the runs added for the analysis of the Fermi level (methods run: r²SCAN) used 3.7 vCPU-minutes.", "A calculation may also rest on runs that weren't added for it."]}}